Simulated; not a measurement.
{"formula": "BaBiO3", "space_group": "Pm-3m", "property": "surface energy and work function", "of": {"face": "(2 1 0)", "termination": "half a plane of BiO2, with BaO at 0.98 Å beneath it as cut"}, "method": {"name": "r²SCAN on a slab", "program": "dft", "known_error": "In our r²SCAN tests, work functions were 0.2 eV too low on average and up to 0.7 (37 faces of 16 crystals), and five elements' mean surface energies within 21% of measurement; compounds' are untested."}, "notes": ["The surface stress is rough: in our test on one face of a metal, it went from 0.8 to 1.9 N/m with the mesh and the thickness.", "The cut leaves half of one plane on each side, and a face that ends in a whole plane can have very different values.", "The cut breaks 23.4 Ba–O (3.09 Å) and 9.4 Bi–O (2.18 Å) bonds per nm², for the two new faces together.", "The slab is bare and stoichiometric. A learned potential (PET-OMat) chose its cut and starting positions, from which r²SCAN relaxed it, with its middle held. A reconstruction may have been missed, and no other thickness was tried.", "The values leave out spin–orbit coupling."], "caution": "Some of these results are doubtful; see the notes after them.", "values": {"surface_energy_J_per_m2": 0.58, "work_function_eV": 4.18, "tensile_surface_stress_averaged_over_directions_N_per_m": 0.8, "outer_atoms_move_out_from_slab_middle_A": {"O": -0.43, "Bi": -0.1}}, "structure": {"cell": {"a": 4.369}, "sites": [["Ba", "1a", 0, 0, 0], ["Bi", "1b", 0.5, 0.5, 0.5], ["O", "3c", 0, 0.5, 0.5]], "relaxed_in": "r²SCAN", "starting_structure": "a calculated one from the Materials Project", "slab": {"atoms": 60, "thickness_A": 11.7, "surface_cell": {"a": 8.74, "b": 9.77, "gamma": 90.0}}}, "ground_state": {"method": "r²SCAN", "program": "dft", "energy_above_hull_meV_per_atom": 27, "magnetic_order": "none"}, "notes_on_the_results": {"notes": ["Relaxed in a learned potential, the crystal itself gains a little by distorting, which may have lowered this surface energy by up to 0.04 J/m².", "Another cut of this face gives 0.64 J/m², as the mean of its two sides.", "Another cut of this face gives 0.58 J/m², as the mean of its two sides.", "The remaining notes are on the crystal's structure and ground state.", "The crystal lies 27 meV per atom above another structure of this formula, a measured one (COD 2100570) in space group C2/m.", "By the formula's charges, its Bi has a partly filled s shell, so in the real crystal those ions may split into two valences and open a gap. In our tests BaBiO₃, SrBiO₃ and BiO₂ were metals with one Bi site, but had gaps in lower forms with two."]}, "run_times": {"this_property": ["The learned potential PET-OMat, first guess at the structure, which DFT may not use (5 atoms): 8 s on 4 vCPUs (AMD EPYC).", "The learned potential PET-OMat, screening and relaxations of candidate slabs, 3 runs (at most 112 atoms): from 52 s (1 face) to 3.9 min (7 faces) on 16 vCPUs, summing to 6.0 min.", "r²SCAN relaxation in a fixed cell (25 atoms, 54 k-points, cell with vacuum, 6 steps): 4.0 min on 4 vCPUs (Intel Xeon Platinum 8488C).", "r²SCAN relaxation in a fixed cell, 5 runs (cell with vacuum): from 19 s (20 atoms, 81 k-points, 5 steps) to 2.7 min (60 atoms, 20 k-points, 6 steps) on 16 vCPUs (AMD EPYC), summing to 8.7 min.", "r²SCAN single point, 7 runs: from 17 s (20 atoms, 169 k-points, cell with vacuum) to 1.9 min (60 atoms, 42 k-points, cell with vacuum) on 16 vCPUs (AMD EPYC), summing to 8.1 min.", "r²SCAN single point, 4 runs: from 16 s (5 atoms, 2,535 k-points) to 40 s (5 atoms, 2,457 k-points) on 4 vCPUs, summing to 2.2 min.", "Together these used 6.5 vCPU-hours.", "These runs were for 6 cuts of its faces together."]}}